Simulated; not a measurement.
{"formula": "Y3Au2Al7", "space_group": "R-3m", "property": "relaxed structure and formation energy", "method": {"name": "r²SCAN", "program": "dft", "known_error": "On alloys and other crystals with few anions or none in our tests, it missed measured formation enthalpies by 0.05 eV per atom and volumes by 1.5% on average. Its competing phases and elements may have used any of our builds. Put on one zero, their energies agreed within 0.13 meV per atom in nine of ten, but about one magnetic run in fifty ended in another state."}, "notes": ["A learned potential took the relaxation's first steps, and DFT finished it. No distortion of lower symmetry was looked for, except any that an order of spins or orbitals brings, so the crystal may be unstable against one.", "The values with spin–orbit coupling rest on a further run, with no atom moved. All the others leave it out.", "The hull is built from a list of measured and predicted phases of these elements, in the same method. Most of those were relaxed by a learned potential and then loosely by DFT, which in a few left the potential's cell as it was.", "In our tests the cohesive energies of 22 transition metals missed by 0.4 eV per atom on average, and a compound carries its elements' errors in proportion.", "The states at the Fermi level are averaged over about 0.1 eV.", "A label such as Y1 counts that element's sites, in the structure's order.", "The formation energy is relative to hcp Y (ferromagnetic in r²SCAN, unlike the real metal; the moments lower that metal by about 40 meV per Y atom), fcc Au and fcc Al.", "Our list of phases has no other structure of this formula, so none was compared."], "structure": {"cell": {"a": 5.542, "c": 26.077}, "sites": [["Y", "3a", 0, 0, 0], ["Y", "6c", 0, 0, 0.1426], ["Au", "6c", 0, 0, 0.3359], ["Al", "3b", 0, 0, 0.5], ["Al", "18h", 0.1628, 0.8372, 0.2508]], "relaxed_in": "r²SCAN", "before_relaxation": {"source": "a calculated one from the Alexandria database", "space_group": "R-3m", "cell": {"a": 5.569, "c": 26.188}, "sites": [["Y", "3a", 0, 0, 0], ["Y", "6c", 0, 0, 0.1427], ["Au", "6c", 0, 0, 0.3362], ["Al", "3b", 0, 0, 0.5], ["Al", "18h", 0.1622, 0.8378, 0.2501]]}}, "values": {"formation_energy_eV_per_atom": -0.646, "energy_above_hull_meV_per_atom": 20, "cohesive_energy_eV_per_atom": 4.34, "band_gap_eV": 0.0, "states_at_fermi_level_per_eV_per_atom": 0.35, "unenhanced_sommerfeld_coefficient_mJ_per_K2_per_mol_of_atoms": 0.83, "density_g_per_cm3": 6.1, "volume_Å3_per_atom": 19.26, "magnetic_order": "none", "formation_energy_with_spin_orbit_eV_per_atom": -0.656, "band_gap_with_spin_orbit_eV": 0.0, "states_at_fermi_level_with_spin_orbit_per_eV_per_atom": 0.35, "dimensions_of_bonding": 3, "is_polar": false, "nearest_neighbours_Å": {"Au–Al": 2.65, "Al–Al": 2.71, "Y–Al": 3.18, "Y–Au": 3.2}, "neighbours": {"Y1": "6 Au at 3.20 Å, 12 Al at 3.51 Å and 2 Y at 3.72 Å", "Y2": "12 Al (6 at 3.18, 3 at 3.23 and 3 at 3.26 Å) and 4 Y (3 at 3.44 and 1 at 3.72 Å)", "Au": "6 Al (3 at 2.65 and 3 at 2.71 Å), 3 Y at 3.20 Å and 3 Au at 3.20 Å", "Al1": "6 Al at 2.74 Å and 6 Y at 3.26 Å [icosahedron]", "Al2": "2 Au at 2.65 and 2.71 Å, 5 Al (2 at 2.71, 1 at 2.74 and 2 at 2.84 Å) and 5 Y (2 at 3.18, 1 at 3.23 and 2 at 3.51 Å) [icosahedron]"}, "lowest_mixture_of_other_formulas": [{"formula": "Y3Au4Al7", "space_group": "C2/m", "share_of_atoms": 0.389, "formation_energy_eV_per_atom": -0.75, "structure_is_from": "Alexandria"}, {"formula": "YAl2", "space_group": "Fd-3m", "share_of_atoms": 0.333, "formation_energy_eV_per_atom": -0.581, "structure_is_from": "the Materials Project"}, {"formula": "YAuAl3", "space_group": "I4mm", "share_of_atoms": 0.278, "formation_energy_eV_per_atom": -0.65, "structure_is_by_analogy": true}], "energy_above_that_mixture_meV_per_atom": 20}, "notes_on_the_results": {"notes": ["The relaxed crystal is itself among the listed phases, one built by analogy with a form of Y₃Cu₂Al₇.", "No lower state came from starting with parallel or opposed spins."]}, "run_times": {"relaxation_and_ground_state": ["The learned potential PET-MAD, first guess at the structure, which DFT may not use (12 atoms): 12 s on 4 vCPUs (AMD EPYC).", "r²SCAN single point, 8 runs (12 atoms): from 7 s (200 k-points, light settings) to 23 s (196 k-points, spin-polarised, light settings) on 4 vCPUs (AMD EPYC), summing to 1.9 min.", "r²SCAN single point, 4 runs (24 atoms, spin-polarised, light settings): from 11 s (98 k-points) to 22 s (100 k-points) on 16 vCPUs (AMD EPYC), summing to 66 s.", "r²SCAN relaxation (12 atoms, 196 k-points, 5 steps): 9 s on 16 vCPUs (AMD EPYC).", "r²SCAN single point with band energies (12 atoms, 196 k-points, bands at 98 k-points): 9 s on 16 vCPUs (AMD EPYC).", "r²SCAN single point with density of states (12 atoms, 108 k-points, 864-point k-mesh for the density of states): 9 s on 16 vCPUs (AMD EPYC).", "r²SCAN+SOC single point with density of states (12 atoms, 108 k-points, 864-point k-mesh for the density of states): 19 s on 16 vCPUs (AMD EPYC).", "Together these used 38 vCPU-minutes."]}}